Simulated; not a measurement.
{"formula": "NbPd9Ga2", "space_group": "P4/mmm", "property": "electric field gradients and quadrupole couplings", "method": {"name": "r²SCAN", "program": "our DFT code", "known_error": "In our tests on 74 crystals, 83 quadrupole couplings of various elements lay typically 10% from the measured ones, and within 25% four times in five, though small ones can be far off."}, "notes": ["The gradients are for atoms at rest. Vzz is the tensor's principal value of largest size. A coupling is the size of eQVzz/h, for the isotope's tabulated quadrupole moment Q (Stone, IAEA, INDC(NDS)-0833, 2021). A site's number counts its element's sites in the structure's order."], "caution": "Some of these results are doubtful; see the notes after them.", "structure": {"cell": {"a": 3.911, "c": 11.671}, "sites": [["Nb", "1a", 0, 0, 0], ["Pd", "1c", 0.5, 0.5, 0], ["Pd", "2e", 0, 0.5, 0.5], ["Pd", "2h", 0.5, 0.5, 0.3329], ["Pd", "4i", 0, 0.5, 0.1654], ["Ga", "2g", 0, 0, 0.3418]], "relaxed_in": "r²SCAN", "starting_structure": "a calculated one from the Alexandria database"}, "values": {"sites": {"Nb": {"Vzz_1e21_V_per_m2": 0.9, "asymmetry": 0.0, "isotope": "93Nb", "quadrupole_coupling_size_MHz": 6.95, "highest_NQR_line_MHz": 1.16}, "Pd1": {"Vzz_1e21_V_per_m2": -9.63, "asymmetry": 0.0, "isotope": "105Pd", "quadrupole_coupling_size_MHz": 154, "highest_NQR_line_MHz": 46.1}, "Pd2": {"Vzz_1e21_V_per_m2": -7.51, "asymmetry": 0.2, "isotope": "105Pd", "quadrupole_coupling_size_MHz": 120, "highest_NQR_line_MHz": 35.7}, "Pd3": {"Vzz_1e21_V_per_m2": -6.57, "asymmetry": 0.0, "isotope": "105Pd", "quadrupole_coupling_size_MHz": 105, "highest_NQR_line_MHz": 31.5}, "Pd4": {"Vzz_1e21_V_per_m2": -8.51, "asymmetry": 0.07, "isotope": "105Pd", "quadrupole_coupling_size_MHz": 136, "highest_NQR_line_MHz": 40.7}, "Ga": {"Vzz_1e21_V_per_m2": 0.37, "asymmetry": 0.0, "Vzz_axis": "along c", "isotope": "69Ga", "quadrupole_coupling_size_MHz": 1.53, "highest_NQR_line_MHz": 0.764}}}, "ground_state": {"method": "r²SCAN", "program": "our DFT code", "energy_above_hull_meV_per_atom": 8, "magnetic_order": "none"}, "notes_on_the_results": {"notes": ["By Löwdin's projections, Ga's p orbital along the axis of Vzz holds 0.70 electrons, and the two across it 0.69 each on average. These counts move charge from anions to cations, so they compare only between sites with like neighbours, and to about 0.03 electron. In our tests an imbalance of under 0.2 electron followed the gradient poorly.", "The gradient at Pd1, Pd2, Pd3 and Pd4 is what is left of large parts that cancel. In our repeats of gradients over 0.3 × 10²¹ V/m² that passed our other checks, our DFT code's and VASP's sizes differed by over a quarter at 3 of 36 sites of Pd and 12 of 55 of Pt.", "At Nb, Pd1, Pd2, Pd3 and Pd4, a coarser mesh of k-points may change the gradient by up to a quarter, or by 0.04 × 10²¹ V/m² where it is small."]}, "run_times": {"this_property": ["Our DFT code, r²SCAN single point with electric field gradients (12 atoms, 1,024 k-points): 14 s on 16 vCPUs (AMD EPYC).", "Our DFT code, r²SCAN single point with electric field gradients (12 atoms, 486 k-points): 33 s on 4 vCPUs (AMD EPYC).", "Our DFT code, r²SCAN single point (12 atoms, 486 k-points): 45 s on 4 vCPUs (AMD EPYC).", "Together these used 8.9 vCPU-minutes."]}}